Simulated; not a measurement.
{"material": "GaN with Ca on 16.7% of the cation sites and Hf on 16.7% of the cation sites, as a (0001) film at +2% biaxial strain", "series": ["GaN with 8 X on cation sites and 8 Hf on cation sites, in a cell of 48 formula units, as a film at +2% strain: the element X changes", "GaN with 8 Ca on cation sites and 8 X on cation sites, in a cell of 48 formula units, as a film at +2% strain: the element X changes", "GaN with n Ca on cation sites and n Hf on cation sites, in a cell of 48 formula units, as a film at +2% strain: the number n changes", "GaN with 8 Ca on cation sites and 8 Hf on cation sites, in a cell of 48 formula units, as a film: the strain changes"], "method": "Plane-wave PAW DFT in our DFT code, with static nuclei, in a neutral periodic cell of 48 formula units, Ga32Ca8Hf8N48. Structures were searched with the learned potential PET-MAD, which also proposed the steps, and relaxed on r²SCAN+rVV10's forces at the k-point (¼, ¼, ¼). Values in r²SCAN, PBEsol and LDA are each relaxed again in that functional, on its own lattice, and HSE06's are single points on the r²SCAN+rVV10 structures. Energies, gaps and charges are taken on four k-points that include Γ, after a search for lower electronic states, which also tries spin in the main method, and in the others if the gap is narrow. A gap is between the last filled and the first empty level there, a defect's included. The smooth cutoff is centred at 570 eV, or 510 eV in HSE06. The film is a bulk cell with no surfaces, whose plane is held at this strain from the same composition's stress-free wurtzite phase (positive is tensile). Its height is free. The cations are in one fixed quasi-random arrangement. Coordinations are Hoppe's effective ones, with their weighted bond lengths. The dopants' and vacancies' sites aren't searched again in the reversed state, so it can differ in energy. Uniform reversal is a climbing elastic band on which the columns of atoms along c are held in step. The atoms are otherwise free. A barrier is its top over the starting state. That top wasn't tested for a second unstable direction, so a lower way may lie beside it. The polarisation is half the charge that a reversal moves along c, by Berry phases. Those phases, and the images' and the reversed state's energies, are at (¼, ¼, ¼). The steepest slope is the field along c at which the band's own path would run downhill throughout. Nothing is relaxed in a field, so it only estimates the intrinsic coercive field. Real films switch by nuclei and moving walls, at lower fields. The free path holds no atoms, and its barrier depends on the cell's size. It was searched with PET-MAD, on which its way between the saddles rests. The other methods have only the saddle that is highest in the main one.", "known_errors": ["The checks against measurements give mean differences, for r²SCAN+rVV10 unless another method is named. Our marks were set beforehand. A value's is in brackets, and changes between compositions or stresses have to be within 50% of their size, with 80% going the right way.", "The polarisation, against the remanent one of AlScN, AlBN, AlYN, AlGdN, GaScN and ZnMgO films: 7% off on 15 values (mark 10%); the changes are 37% off; 6 of 6 go the right way. This met our marks.", "The steepest slope of a uniform reversal's energy against its polarisation, in stress-free cells, against alloy films' coercive fields: 4.0 times as large on 9 values (mark 50%). This missed our marks. In clamped AlScN it's 6 times. Films switch by nuclei and moving walls.", "That slope's relative changes, against those of coercive fields: the changes are 39% off; 12 of 14 go the right way. This met our marks.", "Barriers have no measured values. Other dopants weren't checked, nor the effects of vacancies.", "VASP's r²SCAN+rVV10 differs by 1% on 6 barriers (of 228 meV per formula unit on average).", "In undoped crystals, on 24 barriers (of 409 meV per formula unit on average), the differences from the RPA are 3% for r²SCAN+rVV10, 4% for r²SCAN, 8% for PBEsol, 4% for LDA and 2% for HSE06.", "The free path is searched twice, the second time harder, and the lower sound one is kept. ", "Our DFT code warns that the Berry phases' mesh is coarse, but 2×2×4 k-points changed 7 polarisations by 0.2% at most.", "Another quasi-random arrangement of the dopants changed 12 uniform barriers by 4% on average, and 19 meV per formula unit at most."], "starting_state": {"r²SCAN+rVV10": {"a_A": 3.415, "c_A": 5.177, "c_over_a": 1.516, "mean_u": 0.3948, "least_and_most_buckling_of_a_column_A": [0.2, 0.69], "volume_per_cation_site_A3": 26.14, "by_element": {"Ga": {"coordination": 3.9, "bond_A": 1.976, "bader_charge_e": 1.62}, "Ca": {"coordination": 4.1, "bond_A": 2.311, "bader_charge_e": 1.46}, "Hf": {"coordination": 4.0, "bond_A": 2.061, "bader_charge_e": 2.32}, "N": {"coordination": 3.6, "bond_A": 2.008, "bader_charge_e": -1.71}}, "mean_stress_in_the_plane_GPa": 4.9}, "gap_eV": {"r²SCAN+rVV10": 1.58, "HSE06": 2.37}}, "uniform_reversal": {"by the layered hexagonal structure": {"motion": "Each buckled layer flattens, and buckles the other way.", "polarisation_uC_per_cm2": {"r²SCAN+rVV10": 104.1, "r²SCAN": 104.5, "PBEsol": 104.2, "LDA": 105.4}, "steepest_slope_as_a_field_there_and_back_MV_per_cm": {"r²SCAN+rVV10": [21.5, 21.6], "r²SCAN": [21.9, 21.9], "PBEsol": [19.8, 19.9], "LDA": [20.6, 20.8]}, "r²SCAN+rVV10": {"anions'_mean_travel_against_the_cations_A": 1.083, "effective_charge_of_an_anion_over_that_travel_e": -3.14, "images": {"charge_switched_uC_per_cm2": [0.0, 5.2, 14.5, 30.8, 52.9, 77.8, 103.7, 129.8, 154.7, 176.8, 193.3, 202.9, 208.2], "largest_force_left_eV_per_A": 0.03}}, "top": {"r²SCAN+rVV10": {"a_A": 3.415, "c_A": 4.821, "c_over_a": 1.412, "mean_u": 0.4995, "least_and_most_buckling_of_a_column_A": [-0.02, 0.03], "volume_per_cation_site_A3": 24.34, "by_element": {"Ga": {"coordination": 3.4, "bond_A": 1.929, "bader_charge_e": 1.65}, "Ca": {"coordination": 4.5, "bond_A": 2.262, "bader_charge_e": 1.42}, "Hf": {"coordination": 4.3, "bond_A": 2.072, "bader_charge_e": 2.35}, "N": {"coordination": 3.3, "bond_A": 1.976, "bader_charge_e": -1.73}}, "mean_stress_in_the_plane_GPa": -8.2}, "gap_eV": {"r²SCAN+rVV10": 1.73, "HSE06": 2.47}}}}, "lowest_free_path_found": {"search": "PET-MAD relaxed 10 paths, towards 1 reversed state. The one that was kept, by its r²SCAN+rVV10 top, began as the route by the layered hexagonal structure, taken by single columns. It has 16 high summits in PET-MAD, of which r²SCAN+rVV10 refined 1.", "r²SCAN+rVV10": {"barrier_eV_per_cell": 2.93, "barrier_over_the_lowest_uniform_one": 0.24, "columns_at_the_top": {"under a fifth of the way": 15, "on their way": 3, "over four fifths of the way": 6}}, "top": {"r²SCAN+rVV10": {"a_A": 3.415, "c_A": 5.2, "c_over_a": 1.523, "mean_u": 0.4617, "least_and_most_buckling_of_a_column_A": [-0.7, 0.68], "volume_per_cation_site_A3": 26.25, "by_element": {"Ga": {"coordination": 3.8, "bond_A": 1.969, "bader_charge_e": 1.63}, "Ca": {"coordination": 4.0, "bond_A": 2.311, "bader_charge_e": 1.46}, "Hf": {"coordination": 4.0, "bond_A": 2.06, "bader_charge_e": 2.32}, "N": {"coordination": 3.5, "bond_A": 2.001, "bader_charge_e": -1.72}}, "mean_stress_in_the_plane_GPa": 3.6}, "gap_eV": {"r²SCAN+rVV10": 1.65, "HSE06": 2.46}}}, "r²SCAN+rVV10_structure_at_the_top_by_the_layered_hexagonal_structure": {"cell_A": [[10.244, 0.0, 0.0], [0.0, 11.829, 0.0], [0.0, 0.0, 9.641]], "fractional_positions": {"Ga": "0.0059 0.0212 0.9747; 0.1640 0.2544 0.9744; 0.0007 0.1581 0.2424; 0.9884 0.0006 0.4709; 0.1608 0.2518 0.4709; 0.9938 0.1709 0.7036; 0.1517 0.4184 0.7101; 0.9909 0.6782 0.2184; 0.1640 0.9245 0.2259; 0.9887 0.5020 0.4658; 0.9880 0.6677 0.7231; 0.1603 0.9224 0.7208; 0.3323 0.1623 0.2355; 0.5012 0.4039 0.2384; 0.5068 0.2462 0.4912; 0.3323 0.4979 0.9687; 0.5088 0.7315 0.9544; 0.5059 0.9166 0.2210; 0.5198 0.7486 0.4943; 0.5119 0.9104 0.7284; 0.8399 0.2468 0.9750; 0.6656 0.1622 0.2271; 0.6743 0.9957 0.4737; 0.8281 0.2430 0.4731; 0.6746 0.1621 0.7298; 0.8394 0.4110 0.7176; 0.6633 0.4910 0.9597; 0.8354 0.9261 0.2007; 0.6737 0.4984 0.4914; 0.8273 0.7589 0.4764; 0.6897 0.6668 0.7279; 0.8411 0.9277 0.7437", "Ca": "0.1652 0.4109 0.2245; 0.3389 0.9966 0.9739; 0.3421 0.9965 0.4743; 0.3205 0.1623 0.7164; 0.5059 0.4184 0.7202; 0.3393 0.6761 0.7239; 0.6610 0.0062 0.9737; 0.8230 0.7631 0.9660", "Hf": "0.9963 0.4989 0.9719; 0.1630 0.7573 0.9633; 0.1535 0.7514 0.4805; 0.4994 0.2549 0.9707; 0.3408 0.6696 0.2229; 0.3317 0.4955 0.4797; 0.8259 0.4081 0.2282; 0.6693 0.6622 0.2240", "N": "0.9983 0.9996 0.2281; 0.1632 0.2276 0.2445; 0.9924 0.1642 0.4757; 0.1476 0.4233 0.4647; 0.0041 0.0092 0.7172; 0.1388 0.2641 0.7005; 0.0039 0.1807 0.9705; 0.1717 0.4185 0.9728; 0.9777 0.5177 0.2030; 0.1593 0.7526 0.2228; 0.9823 0.6620 0.4699; 0.1422 0.9142 0.4621; 0.9925 0.5039 0.7353; 0.1421 0.7576 0.7197; 0.0048 0.6654 0.9708; 0.1447 0.9198 0.9842; 0.3373 0.9955 0.2249; 0.4983 0.2449 0.2138; 0.3367 0.1908 0.4694; 0.5138 0.4117 0.4782; 0.3354 0.9669 0.7213; 0.5180 0.2359 0.7474; 0.3217 0.1843 0.9816; 0.4946 0.4257 0.9754; 0.3553 0.5024 0.2457; 0.5071 0.7549 0.2313; 0.3401 0.6746 0.4653; 0.5269 0.9029 0.4742; 0.3099 0.4945 0.6960; 0.5355 0.7469 0.7188; 0.3367 0.6591 0.9861; 0.5068 0.8824 0.9747; 0.6686 0.9991 0.2304; 0.8372 0.2369 0.2358; 0.6646 0.1633 0.4605; 0.8337 0.4127 0.4628; 0.6737 0.0021 0.7165; 0.8301 0.2512 0.7129; 0.6781 0.1881 0.9965; 0.8240 0.4096 0.9848; 0.6567 0.4871 0.2314; 0.8344 0.7624 0.2238; 0.6752 0.6590 0.4564; 0.8345 0.9171 0.4780; 0.6959 0.5091 0.7199; 0.8380 0.7588 0.7165; 0.6570 0.6442 0.9933; 0.8547 0.9413 0.9661"}}, "run_times": ["one route's r²SCAN+rVV10 relaxations and elastic bands in our DFT code, with starts and steps from PET-MAD (96 atoms): 1,543 s on 8 vCPUs (Intel Xeon Platinum 8124M).", "a search for paths with PET-MAD, and its r²SCAN+rVV10 saddles in our DFT code, 2 runs (96 atoms): 2,707 to 4,345 s each on 16 vCPUs (AMD EPYC 9755, Intel Xeon 6975P-C).", "r²SCAN+rVV10 single points in our DFT code, with a search for lower electronic states and Bader charges (96 atoms): 717 s on 8 vCPUs (AMD EPYC 9755).", "the phases, bands and saddle relaxed again in r²SCAN, in our DFT code, with steps from PET-MAD (96 atoms): 966 s on 8 vCPUs (AMD EPYC 9755).", "r²SCAN single points in our DFT code, with a search for lower electronic states (96 atoms): 373 s on 8 vCPUs (AMD EPYC 9755).", "the phases, bands and saddle relaxed again in PBEsol, in our DFT code, with steps from PET-MAD (96 atoms): 709 s on 8 vCPUs (AMD EPYC 9755).", "PBEsol single points in our DFT code, with a search for lower electronic states (96 atoms): 102 s on 8 vCPUs (AMD EPYC 9755).", "the phases, bands and saddle relaxed again in LDA, in our DFT code, with steps from PET-MAD (96 atoms): 533 s on 8 vCPUs (AMD EPYC 9755).", "LDA single points in our DFT code, with a search for lower electronic states (96 atoms): 118 s on 8 vCPUs (AMD EPYC 9755).", "HSE06 single points in our DFT code, with a search for lower electronic states (96 atoms): 38 s on one H100.", "r²SCAN+rVV10 single points in our DFT code, with a search for lower electronic states and Berry phases (96 atoms): 1,745 s on 8 vCPUs (Intel Xeon Platinum 8124M).", "r²SCAN single points in our DFT code, with a search for lower electronic states and Berry phases (96 atoms): 912 s on 8 vCPUs (AMD EPYC 9755).", "PBEsol single points in our DFT code, with a search for lower electronic states and Berry phases (96 atoms): 184 s on 8 vCPUs (AMD EPYC 9755).", "LDA single points in our DFT code, with a search for lower electronic states and Berry phases (96 atoms): 199 s on 8 vCPUs (AMD EPYC 9755)."]}